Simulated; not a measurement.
{"material": "amorphous In₆₈Zn₃₂ oxide", "family": "amorphous oxide semiconductors", "design": {"base": "In", "second": "Zn", "second_percent": 32, "third": null, "third_percent": 0, "fourth": null, "fourth_percent": 0}, "nominal_atomic_percent": {"In": 29.06, "O": 57.26, "Zn": 13.68}, "method": "One cell of this glass, which learned potentials quenched from the melt and DFT then relaxed. One cell's values scatter about the glass's. Springs kept the hot anions from pairing. So fast a quench leaves more disorder than a real glass has, and the composition may really crystallise or unmix. VASP then calculated the cells in r²SCAN+rVV10 at one k-point, without spin. A cell counts as relaxed if no force is over 0.15 eV/Å. A learned potential proposes how the ions follow a strain or a field, and directions in which it slides are pinned. That can leave one cell's modulus a fifth too high. The moduli are Voigt's averages, an upper bound. Neighbours are counted within 1.32 times the cation's usual distance to its three nearest anions, and their means are over the cations. The mean bond length averages each kind of bond's median. The formation energy is from the elements' crystals and molecules, whose runs had their own cutoff and k-meshes, with no correction. The electrons' responses are plain r²SCAN's. The spectrum is of independent electrons on a finer mesh, with the empty bands raised by HSE06's shift. Tauc's line is fitted where α is 30,000 to 200,000 per cm, and no gap is given where it ends well below the cells' lowest transitions. The index is at 633 nm, from ε∞ in a finite field, with that spectrum's dispersion.", "check_against_measurements": {"summary": "Against measurements on dense films and bulk glasses of oxides and oxynitrides, this method's mean error, and its root-mean-square error in a change, were: density 1% low and 5% (45 cases); Young's modulus 18% low and 21% (29 cases); index 1% high and 3% (34 cases); dielectric constant κ 3% low and 37% (76 cases); Tauc gap 13% low and 23% (31 cases, and 1 with no value). Over amorphous materials of all sorts, they were 1% high and 2% for 50 bond lengths, and 1% high and 13% for 53 coordination numbers. No formation energy or thermal conductivity was compared.", "properties": {"density": {"bar": "met", "least_change_taken_as_resolved": "12%"}, "Young's modulus": {"bar": "missed, with an error in a change of 21% (23% among films), against a bar of 11% and 64% for predicting no change", "least_change_taken_as_resolved": "26%"}, "refractive index": {"bar": "missed, with an error in a change of 4.1% among films, against a bar of 3.5% and 19% for predicting no change", "least_change_taken_as_resolved": "7%"}, "dielectric constant κ": {"bar": "missed, with an error in a change of 37% (45% among films), against a bar of 15% and 90% for predicting no change", "least_change_taken_as_resolved": "57%"}, "mean bond length": {"bar": "missed, with an error in a change of 2.7% among films, against a bar of 2% and 22% for predicting no change", "least_change_taken_as_resolved": "4%"}, "mean coordination number": {"bar": "missed, with an error in a change of 13% (15% among films), against a bar of 10% and 69% for predicting no change", "least_change_taken_as_resolved": "17%"}}}, "atoms_in_the_cell": {"In": 30, "O": 59, "Zn": 14}, "density_g_per_cm3": 6.712, "youngs_modulus_gpa": 111.433, "mean_coordination": 5.273, "mean_bond_length_angstrom": 2.127, "formation_energy_ev_per_atom": -1.713, "bulk_modulus_gpa": 110.145, "shear_modulus_gpa": 41.849, "failures": [], "structure_from_the_learned_potential": {"cubic_cell_side_angstrom": 10.981, "positions_angstrom": {"In": [[10.089, 3.074, 9.938], [5.38, 2.37, 4.577], [0.285, 9.657, 4.804], [2.556, 8.231, 2.712], [2.427, 2.658, 5.756], [2.237, 4.593, 3.405], [4.085, 2.414, 8.936], [7.138, 2.547, 7.747], [7.925, 4.349, 4.452], [10.258, 6.27, 1.34], [2.441, 2.619, 0.778], [5.267, 8.303, 0.672], [6.192, 10.149, 5.098], [1.785, 4.956, 8.332], [0.872, 8.259, 8.084], [3.927, 5.409, 0.017], [4.094, 7.843, 8.599], [6.312, 10.353, 9.054], [8.66, 8.284, 10.127], [6.427, 7.21, 6.575], [7.853, 7.872, 3.625], [3.868, 10.61, 7.002], [10.316, 2.938, 5.956], [8.309, 0.477, 0.348], [5.568, 2.695, 1.4], [9.629, 5.623, 7.94], [10.228, 3.437, 2.251], [6.873, 5.289, 9.546], [5.164, 5.593, 3.433], [0.1, 6.247, 5.008]], "O": [[1.51, 7.921, 4.649], [6.94, 1.027, 4.937], [9.44, 4.946, 5.848], [5.961, 4.488, 0.372], [10.685, 1.11, 9.144], [1.254, 2.646, 2.568], [1.772, 10.275, 3.395], [0.659, 6.381, 7.068], [4.472, 6.514, 6.777], [6.822, 6.239, 4.674], [4.231, 9.554, 2.071], [5.516, 9.124, 7.494], [0.382, 5.479, 3.022], [4.234, 9.507, 5.033], [9.712, 9.936, 0.16], [1.08, 4.156, 5.218], [8.742, 5.002, 2.516], [4.27, 1.734, 10.939], [6.16, 6.992, 2.143], [6.469, 3.647, 5.969], [10.864, 4.478, 0.409], [9.271, 2.649, 4.011], [8.438, 3.971, 8.939], [2.428, 6.678, 9.332], [9.797, 7.982, 4.972], [7.074, 1.212, 1.788], [3.347, 7.217, 0.928], [3.393, 6.516, 3.789], [8.364, 9.57, 8.36], [0.786, 1.398, 5.956], [4.578, 1.36, 2.847], [5.428, 0.999, 7.888], [7.705, 6.56, 8.009], [1.459, 9.417, 9.79], [1.694, 0.652, 0.615], [3.786, 1.124, 5.469], [5.615, 3.877, 8.522], [9.764, 1.966, 0.75], [10.277, 7.327, 9.157], [2.741, 8.779, 7.233], [10.127, 10.791, 3.244], [4.427, 9.522, 9.976], [10.909, 9.834, 6.9], [6.245, 3.806, 3.146], [7.134, 9.828, 3.219], [7.486, 8.698, 5.647], [3.9, 3.948, 4.72], [6.992, 9.462, 10.907], [3.583, 4.197, 1.788], [5.296, 6.743, 9.962], [9.057, 7.83, 1.989], [0.741, 8.009, 1.498], [8.878, 1.775, 6.927], [0.013, 3.915, 8.19], [8.302, 6.319, 10.831], [3.158, 3.661, 7.419], [7.611, 1.072, 9.467], [2.735, 3.9, 10.067], [2.717, 0.719, 8.458]], "Zn": [[3.273, 7.719, 5.556], [10.257, 9.303, 1.947], [0.895, 0.601, 7.697], [9.124, 0.372, 8.21], [3.517, 10.949, 3.748], [3.01, 10.761, 10.337], [4.818, 4.562, 6.706], [0.3, 10.838, 10.489], [7.313, 5.615, 1.378], [9.107, 8.852, 6.704], [5.751, 10.773, 2.203], [0.812, 0.711, 2.46], [1.776, 7.837, 10.851], [8.376, 0.84, 3.595]]}}, "structure_relaxed_by_dft": {"cubic_cell_side_angstrom": 10.948, "positions_angstrom": {"In": [[10.062, 3.05, 9.905], [5.363, 2.371, 4.554], [0.28, 9.665, 4.81], [2.532, 8.209, 2.715], [2.409, 2.628, 5.706], [2.227, 4.588, 3.396], [4.066, 2.403, 8.903], [7.113, 2.523, 7.716], [7.9, 4.346, 4.443], [10.235, 6.252, 1.31], [2.428, 2.617, 0.781], [5.253, 8.286, 0.673], [6.165, 10.127, 5.065], [1.784, 4.927, 8.291], [0.855, 8.24, 8.068], [3.908, 5.403, 10.947], [4.073, 7.819, 8.575], [6.301, 10.321, 9.025], [8.636, 8.252, 10.121], [6.397, 7.195, 6.557], [7.828, 7.851, 3.6], [3.857, 10.57, 6.979], [10.282, 2.925, 5.948], [8.285, 0.471, 0.358], [5.549, 2.693, 1.387], [9.604, 5.6, 7.929], [10.2, 3.428, 2.254], [6.852, 5.271, 9.506], [5.141, 5.588, 3.409], [0.091, 6.236, 4.991]], "O": [[1.484, 7.911, 4.645], [6.916, 1.035, 4.936], [9.403, 4.947, 5.841], [5.944, 4.47, 0.359], [10.665, 1.11, 9.119], [1.259, 2.644, 2.581], [1.755, 10.248, 3.386], [0.667, 6.367, 7.049], [4.442, 6.485, 6.773], [6.786, 6.23, 4.664], [4.203, 9.545, 2.06], [5.5, 9.083, 7.474], [0.383, 5.476, 3.005], [4.221, 9.451, 5.013], [9.688, 9.901, 0.155], [1.058, 4.139, 5.205], [8.726, 4.993, 2.519], [4.256, 1.705, 10.9], [6.145, 6.978, 2.131], [6.455, 3.636, 5.952], [10.849, 4.448, 0.402], [9.245, 2.648, 4.009], [8.414, 3.951, 8.906], [2.445, 6.623, 9.328], [9.758, 7.97, 4.945], [7.063, 1.236, 1.791], [3.346, 7.2, 0.945], [3.372, 6.5, 3.79], [8.336, 9.517, 8.351], [0.778, 1.352, 5.906], [4.555, 1.377, 2.822], [5.416, 0.99, 7.851], [7.691, 6.556, 7.984], [1.479, 9.386, 9.756], [1.685, 0.658, 0.622], [3.782, 1.104, 5.441], [5.588, 3.864, 8.496], [9.739, 1.957, 0.762], [10.265, 7.285, 9.169], [2.719, 8.76, 7.215], [10.083, 10.764, 3.239], [4.424, 9.493, 9.945], [10.856, 9.81, 6.903], [6.229, 3.806, 3.129], [7.12, 9.81, 3.189], [7.45, 8.68, 5.619], [3.882, 3.935, 4.7], [6.973, 9.449, 10.898], [3.571, 4.198, 1.773], [5.296, 6.736, 9.931], [9.018, 7.805, 1.952], [0.734, 7.984, 1.494], [8.858, 1.749, 6.903], [0.017, 3.878, 8.148], [8.29, 6.28, 10.787], [3.136, 3.622, 7.375], [7.594, 1.074, 9.44], [2.723, 3.873, 10.028], [2.717, 0.719, 8.433]], "Zn": [[3.247, 7.679, 5.546], [10.222, 9.278, 1.949], [0.907, 0.602, 7.674], [9.115, 0.346, 8.184], [3.512, 10.9, 3.713], [3.033, 10.75, 10.343], [4.792, 4.542, 6.672], [0.312, 10.788, 10.452], [7.298, 5.581, 1.374], [9.06, 8.803, 6.681], [5.735, 10.753, 2.177], [0.789, 0.717, 2.452], [1.783, 7.814, 10.822], [8.34, 0.849, 3.577]]}}, "run_times": ["melt and quench on the learned potential PET-MAD-S 1.6 (with VASP's single points, to correct its pressure), 6 runs (98 to 103 atoms): 2,182 to 6,066 s each on 16 vCPUs (AMD EPYC, Intel Xeon).", "r²SCAN+rVV10 relaxation in VASP, 6 runs (98 to 103 atoms): 899 to 7,197 s each on 16 vCPUs (AMD EPYC, Intel Xeon).", "r²SCAN response to a field in VASP, 4 runs (103 atoms): 1,776 to 3,924 s each on 16 vCPUs (AMD EPYC, Intel Xeon).", "r²SCAN response to a field in VASP (again, by damped steps, as the Born charges had missed their sum rule) (103 atoms): 3,317 s on 16 vCPUs (Intel Xeon).", "r²SCAN+rVV10 force constants in VASP, 4 runs (103 atoms): 1,547 to 2,312 s each on 16 vCPUs (AMD EPYC, Intel Xeon).", "r²SCAN+rVV10 elastic constants in VASP, 6 runs (98 to 103 atoms): 2,473 to 5,009 s each on 16 vCPUs (AMD EPYC, Intel Xeon).", "HSE06 levels in VASP, 4 runs (103 atoms): 259 to 502 s each on 16 vCPUs (AMD EPYC, Intel Xeon).", "r²SCAN optical spectrum in VASP, 4 runs (103 atoms): 1,216 to 3,380 s each on 16 vCPUs (AMD EPYC, Intel Xeon)."]}